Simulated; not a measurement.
{"formula": "LaNi3AuGa", "space_group": "P2/m", "property": "plasma frequency and Fermi velocity", "method": {"name": "r²SCAN", "program": "The DFT code and BoltzTraP2 26.3.1", "known_error": "In our tests on 28 metals, its plasma frequencies missed the measured ones by 13% in the median and were mostly too high, most of all in the magnets Fe and FeSn, at 1.7 and 2.6 times the measured."}, "notes": ["BoltzTraP2 interpolated the bands from 1625 irreducible k-points. The sums over the Fermi surface are at 300 K, without spin–orbit coupling. The plasma frequency is Drude's, unscreened. All electrons are taken to have one mean free path λ, which isn't calculated. Correlations that make electrons heavier are left out."], "structure": {"cell": {"a": 4.984, "b": 4.09, "c": 5.324, "beta": 117.64}, "sites": [["La", "1a", 0, 0, 0], ["Ni", "1h", 0.5, 0.5, 0.5], ["Ni", "2m", 0.3093, 0, 0.6148], ["Au", "1e", 0.5, 0.5, 0], ["Ga", "1f", 0, 0.5, 0.5]], "relaxed_in": "r²SCAN", "starting_structure": "a calculated one, made by putting other elements into a structure from the Materials Project or the Crystallography Open Database and relaxing it with the learned potential PET-OMat"}, "values": {"plasma_frequency_eV": 4.04, "rms_fermi_velocity_1e5_m_per_s": 4.15, "resistivity_times_mean_free_path_1e-16_ohm_m2": 13.3, "lowest_plasma_frequency_eV": 3.19, "highest_plasma_frequency_eV": 4.41, "resistivity_times_mean_free_path_along_best_axis_1e-16_ohm_m2": 11.1, "resistivity_times_mean_free_path_along_worst_axis_1e-16_ohm_m2": 19.5}, "ground_state": {"method": "r²SCAN", "program": "dft", "energy_above_hull_meV_per_atom": 34, "magnetic_order": "none"}, "notes_on_the_results": {"notes": ["The plasma frequency is 4.41 eV at 2° from [101], 4.39 along b and 3.19 at 2° from [10−1], with a root mean square of 4.04. On their own k-mesh, these sums have 0.58 states per eV and atom at the Fermi level.", "The resistivity times λ is 11.1 × 10⁻¹⁶ Ω m² along b, 11.9 along [101] and 19.5 at 4° from [10−1], with a harmonic mean of 13.3."]}, "run_times": {"this_property": ["r²SCAN single point with band energies, 5 runs (6 atoms, 504 k-points): from 9 s (bands at 320 k-points) to 19 s (bands at 1,625 k-points) on 16 vCPUs (AMD EPYC), summing to 62 s.", "BoltzTraP2, band interpolation and Boltzmann transport, 3 runs (6 atoms, 6 bands): from 6 s (230 irreducible k-points) to 13 s (1,625 irreducible k-points) on 4 vCPUs (AMD EPYC), summing to 26 s.", "Together these used 18 vCPU-minutes."]}}